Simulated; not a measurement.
{"subject": "A step of wet etching: the Si–N bond of Si(NH₂)(OH)₂–N(SiH₃)₂, attacked in water by HF with HCl, with 3 further water molecules", "context": "The cluster is a free molecule that stands for one site of silicon nitride, with no lattice to hold it. The etchant is met in HF–HCl cleans. Clusters and etchants are crossed systematically, so this needn't be a workable etch, and one step's rate isn't a film's etch rate.", "cluster_smiles": "N[Si:1](O)(O)[N:2]([SiH3])[SiH3]", "etchant_smiles": "[FH:3].Cl", "numbered_atoms": "1 is the centre, 2 leaves it, and 3 or an atom like it attacks. Protons on N, O, S and halogens are free to move, so the names are of the starting forms.", "total_charge": 0, "method": {"search": "A learned potential (OrbMol-v2), with a correction for the solvent that we fitted to DFT, searched at random for the complexes, intermediates and saddles, with protons passing directly or by way of the other molecules. It kept only paths on which the named etchant breaks the named bond, though a water may bind the centre too, and which leave the cluster's other bonds whole. So an attack by another of the molecules, on another bond or on a capping group may be faster. Most of that search ran on a quicker network that we taught to copy the potential, which then refined the lowest. All structures are closed shells, so no path by way of radicals, or of the solid's own electrons and holes, was searched.", "structures_and_vibrations": "B3LYP-D4 in PySCF, in a C-PCM continuum of water with SMD's radii (but at least 2 Å for metals), then converged the lowest candidates, followed each saddle downhill to both its ends by relaxations in short steps, and gave the vibrations, by differences of its forces. Its basis is def2-SVP on H to F, and def2-TZVP on heavier atoms without the main groups' f functions, with diffuse functions on N, chalcogens and halogens. Every structure, vibration and energy here is from DFT or beyond. ", "energies": "Final energies are single points by PySCF, in the def2-TZVPD basis with density fitting, in SMD's continuum of water at 25 °C, with SMD18's radii for Br and I and at least 2 Å for each metal. Elements past Kr have def2's scalar-relativistic core potentials, and there is no other relativity, no spin–orbit coupling and no counterpoise correction. The second continuum is C-PCM, with 1.2 times the van der Waals radii (1.32 Å for H, and at least 2.4 Å for metals) and no surface tensions. The values in a vacuum are on the same structures. There most ions with two or more negative charges don't bind their last electrons, which only the basis holds in. CCSD(T) is a composite estimate of its basis limit in a vacuum, with ωB97M-V's solvation energy added: Hartree–Fock in quadruple zeta, MP2's correlation extrapolated from triple and quadruple zeta (both by PySCF), and Psi4's DLPNO-CCSD(T) less its local MP2 in triple zeta, with its normal cut-offs, but for a tight one on pairs and looser ones on triples. The bases are jun-cc-pV(n+d)Z for H, B to F and Al to Cl, cc-pwCVnZ for the d block, and aug-cc-pwCVnZ less its highest diffuse shell for the heavier p block, with core potentials from Cu on. The d block's outer cores and the heavier p block's d shells are correlated, and other cores are frozen. On 14 small reactions of ours, the local approximation was 0.014 eV (0.6% of their mean size) from canonical CCSD(T) on average, and at most 0.04 eV (3%), and bound every complex a little too weakly.", "charges_and_bond_orders": "Charges, Wiberg's bond orders (both in intrinsic atomic orbitals) and frontier levels are ωB97M-V's in SMD. Atoms are numbered by their lines in that point's own structure, and angles are in degrees.", "free_energies": "A free energy adds to each method's energy the zero-point and thermal terms of a rigid rotor and harmonic oscillator, with Grimme's free-rotor entropy for soft modes, at 1 mol/L. Each state is the lowest arrangement that was found for it, with no symmetry number or entropy of conformers, so values are for one bond. Changes of conformer and of hydrogen bonds, the moves of protons away from an intermediate's centre or within the reactants' and products' complexes, and a metal's uptake of water are all taken to be fast.", "barriers_and_rates": "The barrier is the largest rise in free energy along the path, from the separate reactants, their complex, or any intermediate that is reached before that rise's top. B3LYP-D4, with estimated thermal terms, judges which minima off the path are so reached. But where such a minimum seemed deep enough to raise the barrier, and its way in lay within about 30 kJ/mol of that top, ωB97M-V at 25 °C settles it for all methods. Every method's barrier is along the path that is lowest by ωB97M-V, which needn't be its own lowest. Rates are Eyring's, with no tunnelling or recrossing. The continuum is that of pure water at 25 °C at every temperature, which is a rough stand-in for a hot or concentrated bath, and its own entropy is counted in the energy. Bringing molecules together costs a gas's entropy here, so a barrier from the separate reactants probably grows too fast with temperature, by roughly 15 kJ/mol in 100 K, and these rates give no reliable activation energy."}, "known_errors": "These calculations missed their check against measurements, in every method. On 31 measured rates of molecules in water, ωB97M-V's barriers are 13 kJ/mol (17%) off on average, which is over a hundredfold in rate. It orders 49 of 53 clearly different pairs of molecules' rates rightly, but its differences are about as far off as the measured ones are large. Against 19 etch rates of Si, Ge and their compounds, each taken as one site's barrier, it's 27 kJ/mol (30%) off, and orders only 16 of 21 clear pairs rightly, so it doesn't predict selectivities. Its 22 activation energies are 30 kJ/mol (51%) too low on average. No molecule tested an oxidation, fluoride's attack on Si, or any bond of Si or Ge but Si–O, and nothing tested HfO₂, ZrO₂, a low-k film or any III–V compound but AlN. For Si–N bonds, ωB97M-V's barriers are 38 kJ/mol (40%) too low on average against six etch rates of silicon nitride, and they wrongly make it faster than silica in dilute HF. In our own tests, three new searches in place of the one, with an earlier and less thorough way of following them up, moved 102 barriers by 4 kJ/mol (6%) on average, 13 of them by over 10, and by at most 26. Converging and vibrating the structures again in a triple-zeta basis on every atom moved 21 smaller cases' barriers by 1.2 kJ/mol (1.4%) on average, and by at most 4. The forces leave out the grid's response. Adding it, on a finer grid, moved 34 structures' free energies by 0.3 kJ/mol on average (0.4% of a typical barrier), and by at most 3.", "separate_reactants": {"about": "The zero of every level is the cluster alone at 1 mol/L, and the etchant together with its waters at 1 mol/L, each in the continuum. That leaves out the coming together of Cl⁻, H₃O⁺ and HF from a dilute bath, whose free energy is +45 kJ/mol by ωB97M-V at 1 mol/L, from three waters round each.", "cluster": {"centre": "Si2", "centre's_charge": 1.84, "centre's_neighbours": [{"atoms": "Si2–N5", "group": "N(Si)(Si), which leaves", "length_ang": 1.724, "bond_order": 0.73, "charge": -1.34, "hydrogen_bonds_accepted": 0}, {"atoms": "Si2–N1", "group": "NH₂", "length_ang": 1.697, "bond_order": 0.83, "charge": -1.05, "hydrogen_bonds_accepted": 0, "angle_from_the_leaving_atom": 110}, {"atoms": "Si2–O3", "group": "OH", "length_ang": 1.65, "bond_order": 0.74, "charge": -0.91, "hydrogen_bonds_accepted": 0, "angle_from_the_leaving_atom": 115}, {"atoms": "Si2–O4", "group": "OH", "length_ang": 1.653, "bond_order": 0.73, "charge": -0.9, "hydrogen_bonds_accepted": 0, "angle_from_the_leaving_atom": 102}], "highest_filled_eV": -9.826, "lowest_empty_eV": 0.737}, "etchant_with_its_waters": {"molecules": "Cl⁻ + HF + H₃O⁺ + 2 H₂O", "highest_filled_eV": -9.801, "imaginary_modes_counted_as_real_per_cm": ["38i"]}}, "mechanism": "associative: the centre takes a new group, and the bond breaks afterwards", "lowest_path_found": [{"point": "the reactants' complex", "molecules": "Si₃H₁₁N₂O₂⁺ + HF + Cl⁻ + 3 H₂O", "free_energy_at_25_C_kJ_per_mol": {"ωB97M-V": -28.6, "PBE0-D3(BJ)": -31.4, "r²SCAN-D4": -28.3, "LC-ωPBE-D3(BJ)": -26.1, "ωB97M-V in C-PCM": -34.9}, "energy_without_thermal_terms_by_ωB97M-V_kJ_per_mol": -103.8, "centre": "Si2", "centre's_charge": 1.87, "centre's_neighbours": [{"atoms": "Si2–N5", "group": "N(Si)(Si), which leaves", "length_ang": 1.698, "bond_order": 0.8, "charge": -1.34, "hydrogen_bonds_accepted": 0}, {"atoms": "Si2–N1", "group": "NH₃", "length_ang": 1.836, "bond_order": 0.54, "charge": -0.81, "hydrogen_bonds_accepted": 0, "angle_from_the_leaving_atom": 108}, {"atoms": "Si2–O3", "group": "OH", "length_ang": 1.618, "bond_order": 0.81, "charge": -0.91, "hydrogen_bonds_accepted": 0, "angle_from_the_leaving_atom": 112}, {"atoms": "Si2–O4", "group": "OH", "length_ang": 1.612, "bond_order": 0.82, "charge": -0.91, "hydrogen_bonds_accepted": 0, "angle_from_the_leaving_atom": 109}]}, {"point": "saddle 1", "what": "Between the two ends of its descents, Si2–F8 forms.", "unstable_mode_per_cm": "142i", "that_mode_mostly_changes": ["Si2–F8"], "free_energy_at_25_C_kJ_per_mol": {"ωB97M-V": -8.5, "PBE0-D3(BJ)": -5.0, "r²SCAN-D4": -9.0, "LC-ωPBE-D3(BJ)": -6.7, "ωB97M-V in C-PCM": -7.1}, "energy_without_thermal_terms_by_ωB97M-V_kJ_per_mol": -83.0, "centre": "Si2", "centre's_charge": 1.86, "centre's_neighbours": [{"atoms": "Si2–N5", "group": "N(Si)(Si), which leaves", "length_ang": 1.705, "bond_order": 0.77, "charge": -1.34, "hydrogen_bonds_accepted": 0}, {"atoms": "Si2–N1", "group": "NH₃", "length_ang": 1.871, "bond_order": 0.51, "charge": -0.78, "hydrogen_bonds_accepted": 0, "angle_from_the_leaving_atom": 104}, {"atoms": "Si2–O3", "group": "OH", "length_ang": 1.631, "bond_order": 0.78, "charge": -0.9, "hydrogen_bonds_accepted": 0, "angle_from_the_leaving_atom": 118}, {"atoms": "Si2–O4", "group": "OH", "length_ang": 1.615, "bond_order": 0.81, "charge": -0.91, "hydrogen_bonds_accepted": 0, "angle_from_the_leaving_atom": 118}, {"atoms": "Si2–F8", "group": "F", "length_ang": 2.452, "bond_order": 0.12, "charge": -0.61, "hydrogen_bonds_accepted": 1, "angle_from_the_leaving_atom": 83}]}, {"point": "intermediate 1", "what": "an adduct", "molecules": "Si₃H₁₁N₂O₂F + Cl⁻ + H₃O⁺ + 2 H₂O", "free_energy_at_25_C_kJ_per_mol": {"ωB97M-V": -41.6, "PBE0-D3(BJ)": -36.5, "r²SCAN-D4": -40.5, "LC-ωPBE-D3(BJ)": -38.9, "ωB97M-V in C-PCM": -39.8}, "energy_without_thermal_terms_by_ωB97M-V_kJ_per_mol": -131.1, "centre": "Si2", "centre's_charge": 1.86, "centre's_neighbours": [{"atoms": "Si2–N5", "group": "N(Si)(Si), which leaves", "length_ang": 1.744, "bond_order": 0.71, "charge": -1.34, "hydrogen_bonds_accepted": 0}, {"atoms": "Si2–N1", "group": "NH₃", "length_ang": 1.962, "bond_order": 0.44, "charge": -0.77, "hydrogen_bonds_accepted": 0, "angle_from_the_leaving_atom": 94}, {"atoms": "Si2–O3", "group": "OH", "length_ang": 1.667, "bond_order": 0.73, "charge": -0.91, "hydrogen_bonds_accepted": 0, "angle_from_the_leaving_atom": 121}, {"atoms": "Si2–O4", "group": "OH", "length_ang": 1.697, "bond_order": 0.65, "charge": -0.85, "hydrogen_bonds_accepted": 1, "angle_from_the_leaving_atom": 117}, {"atoms": "Si2–F8", "group": "F", "length_ang": 1.723, "bond_order": 0.49, "charge": -0.63, "hydrogen_bonds_accepted": 0, "angle_from_the_leaving_atom": 93}]}, {"point": "saddle 2", "what": "Between the two ends of its descents, H29 moves from O12 to N5.", "unstable_mode_per_cm": "1023i", "that_mode_mostly_changes": ["N5–H29", "O12–H29"], "free_energy_at_25_C_kJ_per_mol": {"ωB97M-V": -18.5, "PBE0-D3(BJ)": -16.5, "r²SCAN-D4": -22.1, "LC-ωPBE-D3(BJ)": -18.4, "ωB97M-V in C-PCM": -14.5}, "energy_without_thermal_terms_by_ωB97M-V_kJ_per_mol": -103.5, "centre": "Si2", "centre's_charge": 1.86, "centre's_neighbours": [{"atoms": "Si2–N5", "group": "NH(Si)(Si), which leaves", "length_ang": 1.821, "bond_order": 0.59, "charge": -1.21, "hydrogen_bonds_accepted": 0}, {"atoms": "Si2–N1", "group": "NH₃", "length_ang": 1.949, "bond_order": 0.45, "charge": -0.76, "hydrogen_bonds_accepted": 0, "angle_from_the_leaving_atom": 93}, {"atoms": "Si2–O3", "group": "OH", "length_ang": 1.66, "bond_order": 0.74, "charge": -0.9, "hydrogen_bonds_accepted": 0, "angle_from_the_leaving_atom": 115}, {"atoms": "Si2–O4", "group": "OH", "length_ang": 1.666, "bond_order": 0.73, "charge": -0.87, "hydrogen_bonds_accepted": 1, "angle_from_the_leaving_atom": 116}, {"atoms": "Si2–F8", "group": "F", "length_ang": 1.707, "bond_order": 0.5, "charge": -0.62, "hydrogen_bonds_accepted": 0, "angle_from_the_leaving_atom": 92}], "other_changing_bonds": [{"atoms": "N5–H29", "length_ang": 1.282, "bond_order": 0.44}, {"atoms": "O12–H29", "length_ang": 1.245, "bond_order": 0.4}]}, {"point": "intermediate 2", "what": "an adduct", "molecules": "Si₃H₁₂N₂O₂F⁺ + Cl⁻ + 3 H₂O", "free_energy_at_25_C_kJ_per_mol": {"ωB97M-V": -56.4, "PBE0-D3(BJ)": -45.1, "r²SCAN-D4": -50.0, "LC-ωPBE-D3(BJ)": -50.2, "ωB97M-V in C-PCM": -64.0}, "energy_without_thermal_terms_by_ωB97M-V_kJ_per_mol": -143.0, "centre": "Si2", "centre's_charge": 1.88, "centre's_neighbours": [{"atoms": "Si2–N5", "group": "NH(Si)(Si), which leaves", "length_ang": 1.996, "bond_order": 0.43, "charge": -1.1, "hydrogen_bonds_accepted": 0}, {"atoms": "Si2–N1", "group": "NH₃", "length_ang": 1.923, "bond_order": 0.48, "charge": -0.77, "hydrogen_bonds_accepted": 0, "angle_from_the_leaving_atom": 176}, {"atoms": "Si2–O3", "group": "OH", "length_ang": 1.633, "bond_order": 0.77, "charge": -0.91, "hydrogen_bonds_accepted": 0, "angle_from_the_leaving_atom": 87}, {"atoms": "Si2–O4", "group": "OH", "length_ang": 1.641, "bond_order": 0.76, "charge": -0.92, "hydrogen_bonds_accepted": 0, "angle_from_the_leaving_atom": 93}, {"atoms": "Si2–F8", "group": "F", "length_ang": 1.64, "bond_order": 0.57, "charge": -0.59, "hydrogen_bonds_accepted": 0, "angle_from_the_leaving_atom": 87}]}, {"point": "saddle 3", "what": "Between the two ends of its descents, Si2–N5 breaks.", "unstable_mode_per_cm": "165i", "that_mode_mostly_changes": ["Si2–N5"], "free_energy_at_25_C_kJ_per_mol": {"ωB97M-V": -46.2, "PBE0-D3(BJ)": -34.7, "r²SCAN-D4": -42.2, "LC-ωPBE-D3(BJ)": -35.5, "ωB97M-V in C-PCM": -54.2}, "energy_without_thermal_terms_by_ωB97M-V_kJ_per_mol": -124.9, "centre": "Si2", "centre's_charge": 1.92, "centre's_neighbours": [{"atoms": "Si2–N5", "group": "NH(Si)(Si), which leaves", "length_ang": 2.456, "bond_order": 0.2, "charge": -1.14, "hydrogen_bonds_accepted": 0}, {"atoms": "Si2–N1", "group": "NH₃", "length_ang": 1.864, "bond_order": 0.53, "charge": -0.78, "hydrogen_bonds_accepted": 0, "angle_from_the_leaving_atom": 176}, {"atoms": "Si2–O3", "group": "OH", "length_ang": 1.609, "bond_order": 0.81, "charge": -0.91, "hydrogen_bonds_accepted": 0, "angle_from_the_leaving_atom": 82}, {"atoms": "Si2–O4", "group": "OH", "length_ang": 1.614, "bond_order": 0.81, "charge": -0.91, "hydrogen_bonds_accepted": 0, "angle_from_the_leaving_atom": 86}, {"atoms": "Si2–F8", "group": "F", "length_ang": 1.612, "bond_order": 0.62, "charge": -0.57, "hydrogen_bonds_accepted": 0, "angle_from_the_leaving_atom": 81}], "other_imaginary_modes_counted_as_real_per_cm": ["9i"]}, {"point": "the products' complex", "molecules": "SiH₆NO₃F + Si₂H₈N⁺ + Cl⁻ + 2 H₂O", "free_energy_at_25_C_kJ_per_mol": {"ωB97M-V": -88.1, "PBE0-D3(BJ)": -77.8, "r²SCAN-D4": -84.2, "LC-ωPBE-D3(BJ)": -82.3, "ωB97M-V in C-PCM": -88.2}, "energy_without_thermal_terms_by_ωB97M-V_kJ_per_mol": -171.2, "centre": "Si2", "centre's_charge": 1.9, "centre's_neighbours": [{"atoms": "Si2–N5", "group": "NH₂(Si)(Si), which leaves", "length_ang": 3.779, "bond_order": 0, "charge": -0.97, "hydrogen_bonds_accepted": 0}, {"atoms": "Si2–N1", "group": "NH₃", "length_ang": 1.963, "bond_order": 0.43, "charge": -0.77, "hydrogen_bonds_accepted": 0}, {"atoms": "Si2–O3", "group": "OH", "length_ang": 1.675, "bond_order": 0.69, "charge": -0.89, "hydrogen_bonds_accepted": 1}, {"atoms": "Si2–O4", "group": "OH", "length_ang": 1.663, "bond_order": 0.73, "charge": -0.92, "hydrogen_bonds_accepted": 0}, {"atoms": "Si2–F8", "group": "F", "length_ang": 1.707, "bond_order": 0.51, "charge": -0.63, "hydrogen_bonds_accepted": 0}, {"atoms": "Si2–O10", "group": "OH", "length_ang": 1.669, "bond_order": 0.68, "charge": -0.89, "hydrogen_bonds_accepted": 1}]}], "net_reaction": {"about": "That bond's reaction with the neutral reagent, between separate molecules in the continuum with no explicit water, each at 1 mol/L but for water, which is pure. Against eight measured equilibria, ωB97M-V's net reactions are 28 kJ/mol (109%) too favourable for the four in which HF replaces a borate's OH, and 6 (47%) off on average for the rest. Against the NBS tables (Wagman et al., J. Phys. Chem. Ref. Data 11, Suppl. 2, 1982), ωB97M-V in SMD hydrates a lone HF 14 kJ/mol (43%) too weakly, and a water 4 kJ/mol (16%) too strongly, which by itself makes the side with HF too high.", "smiles": "F + N[Si](O)(O)N([SiH3])[SiH3] >> N[Si](O)(O)F + [SiH3]N[SiH3]", "free_energy_at_25_C_kJ_per_mol": {"ωB97M-V": -78.3, "PBE0-D3(BJ)": -74.3, "r²SCAN-D4": -83.7, "LC-ωPBE-D3(BJ)": -72.1, "CCSD(T)": -78.2, "ωB97M-V in C-PCM": -78.0}, "energy_without_thermal_terms_by_ωB97M-V_kJ_per_mol": -65.5}, "starts_in_the_search": 10790, "series": ["Si–N(SiH₃)₂, with NH₂ or OH on the centre, in which what changes is the number of OH groups on the centre", "Si(NH₂)(OH)₂–N(SiH₃)₂ with each etchant"], "structures_ang": {"the separate cluster": ["N -1.350 0.827 1.599", "Si -0.063 -0.157 1.097", "O -0.504 -1.651 1.643", "O 1.455 0.200 1.646", "N 0.132 -0.035 -0.611", "Si -1.292 -0.124 -1.620", "Si 1.706 0.233 -1.321", "H -1.839 0.652 2.474", "H -1.383 1.812 1.344", "H 0.151 -2.362 1.593", "H 1.636 0.141 2.595", "H -2.321 -0.958 -0.956", "H -0.936 -0.737 -2.922", "H -1.872 1.218 -1.885", "H 1.525 0.271 -2.794", "H 2.655 -0.857 -0.986", "H 2.299 1.524 -0.896"], "the reactants' complex": ["N 0.988 -0.720 0.576", "Si -0.779 -0.429 0.171", "O -1.389 0.320 1.468", "O -0.773 0.393 -1.215", "N -1.517 -1.935 -0.091", "Si -1.891 -3.015 1.243", "Si -2.011 -2.405 -1.713", "F 2.550 -0.324 -1.807", "Cl -0.495 3.223 1.895", "O 0.014 2.929 -1.173", "O 2.180 1.658 1.606", "O 2.589 1.969 -1.074", "H 1.546 -0.907 -0.276", "H 1.436 0.111 1.029", "H -1.123 1.257 1.675", "H -0.503 1.352 -1.263", "H -3.339 -2.992 1.564", "H -1.501 -4.399 0.889", "H -1.114 -2.561 2.420", "H -3.030 -1.481 -2.262", "H -0.848 -2.452 -2.629", "H -2.603 -3.759 -1.587", "H 1.133 -1.510 1.218", "H -0.186 3.194 -0.241", "H -0.418 3.584 -1.744", "H 2.568 0.668 -1.521", "H 2.785 1.699 2.361", "H 1.412 2.238 1.830", "H 2.605 1.911 -0.087", "H 1.714 2.385 -1.261"], "saddle 1": ["N -1.046 -3.097 -1.064", "Si 0.262 -1.809 -0.699", "O 1.345 -2.466 -1.727", "O 0.410 -2.132 0.876", "N -0.480 -0.343 -1.157", "Si -1.957 0.243 -0.412", "Si 0.227 0.714 -2.368", "F 2.259 -0.401 -0.503", "Cl 0.856 -0.375 3.364", "O 2.273 1.217 1.196", "O 0.554 3.177 0.957", "O -0.985 2.160 2.963", "H -1.871 -3.038 -0.454", "H -1.388 -3.047 -2.032", "H 2.205 -2.016 -1.736", "H 0.603 -1.478 1.594", "H -3.137 -0.061 -1.259", "H -2.126 -0.415 0.903", "H -1.856 1.712 -0.252", "H -0.903 1.267 -3.161", "H 0.942 1.860 -1.762", "H 1.126 -0.042 -3.263", "H -0.674 -4.047 -0.937", "H 1.633 1.980 1.010", "H 1.884 0.740 1.982", "H 2.261 0.443 0.334", "H 0.066 3.181 0.119", "H -0.098 2.869 1.638", "H -0.499 1.317 3.122", "H -1.886 1.888 2.727"], "intermediate 1": ["N 0.573 -0.348 -1.628", "Si -0.446 1.287 -1.256", "O 0.046 1.780 -2.771", "O -1.773 0.248 -1.057", "N 0.474 1.698 0.168", "Si -0.377 2.503 1.467", "Si 2.202 1.620 0.351", "F -1.497 2.641 -1.077", "Cl 2.044 -2.560 0.423", "O -0.636 -3.665 -0.659", "O -1.860 -1.765 0.547", "O -0.057 -1.258 2.287", "H 1.464 -0.149 -2.091", "H 0.049 -0.941 -2.279", "H -0.312 2.637 -3.044", "H -2.611 0.720 -0.930", "H -1.702 1.886 1.704", "H -0.545 3.963 1.260", "H 0.456 2.328 2.688", "H 2.728 2.961 0.720", "H 2.615 0.674 1.415", "H 2.823 1.208 -0.930", "H 0.803 -0.947 -0.818", "H -0.833 -4.551 -0.317", "H -0.142 -1.766 3.109", "H 0.282 -3.456 -0.345", "H -1.445 -2.565 0.049", "H -1.838 -0.975 -0.098", "H -1.197 -1.544 1.304", "H 0.712 -1.662 1.806"], "saddle 2": ["N 0.246 1.197 1.232", "Si -0.019 -0.705 1.567", "O 1.166 -0.529 2.716", "O -1.639 -0.337 1.682", "N 0.565 -1.170 -0.094", "Si -0.135 -2.725 -0.705", "Si 2.353 -1.112 -0.294", "F -0.291 -2.337 1.986", "Cl -1.676 3.792 -0.077", "O -2.737 0.907 -0.656", "O 0.673 2.756 -1.821", "O -0.430 0.346 -1.850", "H 0.130 1.700 2.118", "H 1.185 1.442 0.900", "H 1.381 -1.334 3.212", "H -2.208 -1.079 1.937", "H 0.577 -3.880 -0.124", "H -1.581 -2.737 -0.419", "H 0.090 -2.701 -2.167", "H 2.800 0.269 -0.020", "H 2.631 -1.487 -1.697", "H 2.984 -2.072 0.634", "H -0.419 1.634 0.582", "H -2.549 1.859 -0.473", "H 0.036 1.235 -1.898", "H -2.520 0.458 0.189", "H -0.044 3.209 -1.308", "H 0.687 3.200 -2.684", "H 0.098 -0.351 -0.963", "H -1.352 0.550 -1.503"], "intermediate 2": ["N 2.101 -1.218 -0.140", "Si 0.329 -0.792 0.473", "O 0.620 0.808 0.614", "O -0.271 -1.521 -0.869", "N -1.485 -0.440 1.226", "Si -2.307 -1.895 1.913", "Si -1.522 0.994 2.331", "F 0.601 -1.743 1.781", "Cl -2.949 -0.209 -1.600", "O 2.812 1.984 -0.385", "O -0.494 1.399 -2.851", "O 2.083 0.503 -2.552", "H 2.225 -2.225 -0.284", "H 2.842 -0.919 0.503", "H 1.457 1.246 0.299", "H -1.173 -1.266 -1.177", "H -1.932 -3.078 1.116", "H -3.763 -1.654 1.842", "H -1.873 -2.019 3.319", "H -2.773 0.848 3.119", "H -1.593 2.233 1.538", "H -0.374 0.931 3.251", "H 2.277 -0.759 -1.050", "H -2.051 -0.174 0.385", "H 2.676 2.937 -0.504", "H 2.678 1.586 -1.279", "H -0.530 2.274 -2.434", "H -1.249 0.907 -2.455", "H 1.144 0.779 -2.702", "H 2.498 0.482 -3.427"], "saddle 3": ["N 2.193 -1.218 -0.232", "Si 0.497 -0.809 0.425", "O 0.642 0.776 0.663", "O -0.301 -1.465 -0.814", "N -1.711 -0.387 1.415", "Si -2.453 -1.897 1.948", "Si -1.582 0.943 2.572", "F 0.636 -1.736 1.736", "Cl -2.846 -0.092 -1.664", "O 2.664 2.096 -0.389", "O -0.362 1.229 -3.140", "O 2.193 0.492 -2.539", "H 2.309 -2.221 -0.421", "H 2.956 -0.947 0.399", "H 1.421 1.302 0.304", "H -1.181 -1.101 -1.106", "H -2.089 -2.997 1.031", "H -3.931 -1.768 1.990", "H -1.952 -2.173 3.314", "H -2.766 0.924 3.474", "H -1.563 2.230 1.849", "H -0.378 0.764 3.412", "H 2.344 -0.719 -1.134", "H -2.179 -0.061 0.550", "H 2.448 3.028 -0.548", "H 2.621 1.660 -1.275", "H -0.449 2.184 -2.992", "H -1.130 0.833 -2.666", "H 1.261 0.719 -2.791", "H 2.687 0.412 -3.369"], "the products' complex": ["N -1.618 0.557 2.764", "Si 0.137 0.009 2.077", "O -0.484 -1.546 2.043", "O 0.765 0.656 3.474", "N 1.133 0.143 -1.566", "Si 2.316 1.418 -2.096", "Si 1.687 -1.588 -1.462", "F 1.664 -0.489 1.500", "Cl -2.916 1.300 -0.401", "O -0.062 0.975 0.730", "O -1.293 0.260 -2.901", "O -2.654 -1.858 0.200", "H -1.634 1.549 3.020", "H -1.870 0.032 3.607", "H 0.146 -2.218 1.745", "H -1.921 -1.828 0.849", "H 2.950 0.918 -3.332", "H 3.287 1.560 -0.996", "H 1.530 2.645 -2.323", "H 1.712 -2.071 -2.857", "H 3.040 -1.576 -0.877", "H 0.700 -2.314 -0.645", "H -2.380 0.419 2.088", "H -1.352 0.918 -3.611", "H 0.270 0.185 -2.183", "H 0.739 0.448 -0.626", "H -0.973 1.212 0.428", "H -1.852 0.620 -2.172", "H 1.727 0.580 3.555", "H -2.793 -0.916 -0.034"]}, "run_times": ["search by a learned potential (OrbMol-v2) plus a model of solvation (30 atoms): 652 s on 32 vCPUs (AMD EPYC).", "convergence of saddles, with the descents to their ends, by B3LYP-D4 in C-PCM water, in PySCF, 3 runs (30 atoms): 644 to 1,250 s each on 16 vCPUs (AMD EPYC).", "relaxation of the lowest candidates by B3LYP-D4 in C-PCM water, in PySCF, 4 runs (30 atoms): 624 to 818 s each on 16 vCPUs (AMD EPYC, Intel Xeon).", "vibrations by B3LYP-D4 in C-PCM water, in PySCF, 7 runs (30 atoms): 577 to 1,185 s each on 32 vCPUs (AMD EPYC, Intel Xeon).", "search by a learned potential (OrbMol-v2) plus a model of solvation, 2 runs (13 to 17 atoms): 255 to 276 s each on 16 vCPUs (AMD EPYC, Intel Xeon).", "relaxation of the lowest candidates by B3LYP-D4 in C-PCM water, in PySCF (17 atoms): 175 s on 8 vCPUs (AMD EPYC).", "vibrations by B3LYP-D4 in C-PCM water, in PySCF (17 atoms): 204 s on 16 vCPUs (AMD EPYC).", "relaxation of the lowest candidates by B3LYP-D4 in C-PCM water, in PySCF, 4 runs (2 to 13 atoms): 12 to 258 s each on 4 vCPUs (AMD EPYC).", "vibrations by B3LYP-D4 in C-PCM water, in PySCF, 4 runs (2 to 13 atoms): 7 to 166 s each on 4 vCPUs (AMD EPYC).", "search by a learned potential (OrbMol-v2) plus a model of solvation, 3 runs (2 to 10 atoms): 11 to 216 s each on 4 vCPUs (AMD EPYC).", "def2-TZVPD single points in PySCF, in four functionals in SMD water, and in ωB97M-V also in C-PCM and a vacuum, 7 runs (30 atoms): 673 to 1,003 s each on 8 vCPUs (AMD EPYC, Intel Xeon).", "def2-TZVPD single points in PySCF, in four functionals in SMD water, and in ωB97M-V also in C-PCM and a vacuum, 5 runs (2 to 17 atoms): 11 to 252 s each on 4 vCPUs (AMD EPYC)."]}